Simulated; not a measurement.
{"formula": "Fe2NiPd9", "space_group": "P4/mmm", "property": "orbital make-up of the electronic states", "method": {"name": "r²SCAN, with Löwdin's projections of the states", "program": "our DFT code", "known_error": "In our tests on 61 crystals, our DFT code and VASP agreed within 0.05 eV on a centre and 1 point on a share nine times in ten, but another choice of orbitals often changes a share by 10 to 60% of itself, and typically moves a centre by 0.1 eV, or by 0.3 for an early metal's d and 0.7 for a metal's p."}, "notes": ["Our DFT code projects the states on free atoms' orbitals, made orthogonal by Löwdin's method, and our own script averages over energy, so counts and shares are approximate.", "A shell's centre is the mean energy of the middle 80% of its filled states, over all its element's atoms, and its marks are the means around their 10% and 90% points. Its count includes its share of the bonds, so a formally empty shell has one too.", "Energies are from the Fermi level, and states are counted down to −12 eV. A shell may have gaps between its marks, so its centre is a mean and needn't be a level. Weight in a distant band can pull a mark far out, and the centre too.", "Densities of states are of both spins, and are converged to about 5%, except beside narrow peaks and in dips. Those at the Fermi level are averaged over about 0.1 eV, so beside a steep edge they take in its tail.", "The rest of the states lies in shells that aren't named, such as most elements' outer s, or in no orbital, as between the atoms. Most metals' empty p shells aren't projected on, so their neighbours' counts and shares take in part of that weight.", "The remaining notes are on the crystal's structure and ground state.", "r²SCAN puts the magnetic metals Cr, Fe and Co too low in energy beside many of their compounds, so one that has been made can seem unstable, most of all where that element is among its competing phases.", "r²SCAN can give a metal moments that are too large, or that the real one lacks, and can choose the wrong order."], "structure": {"cell": {"a": 3.856, "c": 11.516}, "sites": [["Fe", "2g", 0, 0, 0.3296], ["Ni", "1a", 0, 0, 0], ["Pd", "1c", 0.5, 0.5, 0], ["Pd", "2e", 0, 0.5, 0.5], ["Pd", "2h", 0.5, 0.5, 0.3334], ["Pd", "4i", 0, 0.5, 0.1671]], "relaxed_in": "r²SCAN", "starting_structure": "a calculated one from the Alexandria database"}, "values": {"filled_shells": {"Fe 3d": {"electrons_per_atom": 6.3, "centre_eV": -4.04, "lower_mark_eV": -5.5, "upper_mark_eV": -1.3}, "Ni 3d": {"electrons_per_atom": 8.6, "centre_eV": -2.32, "lower_mark_eV": -4.2, "upper_mark_eV": -0.8}, "Pd 4d": {"electrons_per_atom": 9.3, "centre_eV": -2.94, "lower_mark_eV": -5.0, "upper_mark_eV": -0.9}}, "states_at_the_fermi_level_per_eV_per_atom": 0.77, "mean_states_per_eV_per_atom_in_ranges_from_the_fermi_level": {"−1.5 to 0 eV": 1.28, "−0.3 to 0 eV": 0.79, "0 to 0.3 eV": 0.72, "0 to 1.5 eV": 0.76}, "shares_at_the_fermi_level_percent": {"Pd 4d": 61, "Ni 3d": 16, "Fe 3d": 11, "the rest": 12}, "states_at_the_fermi_level_per_eV_per_atom_of_its_element": {"Fe 3d": 0.49, "Ni 3d": 1.48, "Pd 4d": 0.62}}, "ground_state": {"method": "r²SCAN", "program": "our DFT code", "energy_above_hull_meV_per_atom": 38, "magnetic_order": "ferromagnetic"}, "notes_on_the_results": {"notes": ["Within 1.5 eV of the Fermi level the density of states, per eV and atom and averaged over about 0.1 eV, is highest (2.19) at the lower end of that range. Within 1.5 eV of the Fermi level it is lowest (0.29) at the upper end of that range."]}, "run_times": {"this_property": ["Our DFT code, r²SCAN single point with density of states (12 atoms, 243 k-points, 1,734-point k-mesh for the density of states, spin-polarised): 2.9 min on 16 vCPUs (AMD EPYC)."]}}